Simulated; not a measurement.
{"formula": "Cr5FeIr6", "space_group": "Immm", "property": "relaxed structure and formation energy", "method": {"name": "r²SCAN", "program": "dft", "known_error": "On magnetic metals in our tests, it missed measured formation enthalpies by 0.08 eV per atom and volumes by 2% on average. Its competing phases and elements may have used any of our builds. Put on one zero, their energies agreed within 0.13 meV per atom in nine of ten, but about one magnetic run in fifty ended in another state."}, "notes": ["A learned potential took the relaxation's first steps, and DFT finished it. No distortion of lower symmetry was looked for, except any that an order of spins or orbitals brings, so the crystal may be unstable against one.", "The values with spin–orbit coupling rest on a further run, with no atom moved and the spins started along c. All the others leave it out.", "The hull is built from a list of measured and predicted phases of these elements, in the same method. Most of those were relaxed by a learned potential and then loosely by DFT, which in a few left the potential's cell as it was.", "In our tests the cohesive energies of 22 transition metals missed by 0.4 eV per atom on average, and a compound carries its elements' errors in proportion.", "The states at the Fermi level are averaged over about 0.1 eV.", "A label such as Cr1 counts that element's sites, in the structure's order.", "The formation energy is relative to antiferromagnetic bcc Cr, ferromagnetic bcc Fe and fcc Ir.", "Our list of phases has no other structure of this formula, so none was compared.", "r²SCAN puts the magnetic metals Cr, Fe and Co too low in energy beside many of their compounds, so one that has been made can seem unstable, most of all where that element is among its competing phases. In our tests, the formation energies of CoSb, Co₂P, Zr₂Co, HfCo₂, FeGe, FeSi and Cr₃Si lay about 0.1 to 0.2 eV per atom above measured ones, but those of Pt's alloys with Cr or Fe (CrPt₃, FePt, FePt₃ and Fe₃Pt) lay about as far below.", "r²SCAN can give a metal moments that are too large, or that the real one lacks, and can choose the wrong order.", "r²SCAN's large moments on Cr made several metals' volumes over 5% too large in our tests."], "structure": {"cell": {"a": 3.83, "b": 7.341, "c": 11.519}, "sites": [["Cr", "2a", 0, 0, 0], ["Cr", "4i", 0, 0, 0.3295], ["Cr", "4j", 0.5, 0, 0.1637], ["Fe", "2d", 0.5, 0, 0.5], ["Ir", "4h", 0, 0.2441, 0.5], ["Ir", "8l", 0, 0.2532, 0.1656]], "relaxed_in": "r²SCAN", "before_relaxation": {"source": "a calculated one from the Alexandria database", "space_group": "Immm", "cell": {"a": 3.8, "b": 7.373, "c": 11.375}, "sites": [["Cr", "2a", 0, 0, 0], ["Cr", "4i", 0, 0, 0.3312], ["Cr", "4j", 0.5, 0, 0.1641], ["Fe", "2d", 0.5, 0, 0.5], ["Ir", "4h", 0, 0.2504, 0.5], ["Ir", "8l", 0, 0.2496, 0.1667]]}}, "values": {"formation_energy_eV_per_atom": -0.253, "energy_above_hull_meV_per_atom": 0, "cohesive_energy_eV_per_atom": 5.66, "band_gap_eV": 0.0, "states_at_fermi_level_per_eV_per_atom": 0.92, "unenhanced_sommerfeld_coefficient_mJ_per_K2_per_mol_of_atoms": 2.17, "density_g_per_cm3": 15.06, "volume_Å3_per_atom": 13.49, "magnetic_order": "antiferromagnetic", "kind_of_order_is_decided_in_this_method": true, "net_moment_μB_per_formula_unit": 0.0, "formation_energy_with_spin_orbit_eV_per_atom": -0.254, "band_gap_with_spin_orbit_eV": 0.0, "states_at_fermi_level_with_spin_orbit_per_eV_per_atom": 0.93, "dimensions_of_bonding": 3, "is_polar": false, "nearest_neighbours_Å": {"Fe–Ir": 2.62, "Cr–Ir": 2.64}, "neighbours": {"Cr1": "8 Ir (4 at 2.66 and 4 at 2.68 Å) and 4 Cr at 2.69 Å [cuboctahedron]", "Cr2": "8 Ir (4 at 2.64, 2 at 2.65 and 2 at 2.66 Å), 2 Cr at 2.71 Å and 2 Fe at 2.74 Å [cuboctahedron]", "Cr3": "8 Ir (2 at 2.66 and 6 at 2.67 Å) and 4 Cr (2 at 2.69 and 2 at 2.71 Å) [cuboctahedron]", "Fe": "8 Ir (4 at 2.62 and 4 at 2.63 Å) and 4 Cr at 2.74 Å [cuboctahedron]", "Ir1": "2 Fe at 2.62 Å, 6 Cr (4 at 2.66 and 2 at 2.68 Å) and 4 Ir at 2.70 Å [cuboctahedron]", "Ir2": "1 Fe at 2.63 Å, 7 Cr at 2.64 to 2.67 Å and 4 Ir (2 at 2.70 and 2 at 2.73 Å) [cuboctahedron]"}, "shortest_distances_of_other_pairs_Å": {"Fe–Fe": 3.83}, "lowest_mixture_of_other_formulas": [{"formula": "CrIr", "space_group": "Pmma", "share_of_atoms": 0.833, "formation_energy_eV_per_atom": -0.249, "structure_is_by_analogy": true}, {"formula": "FeIr", "space_group": "Pm-3m", "share_of_atoms": 0.167, "formation_energy_eV_per_atom": -0.2, "structure_is_by_analogy": true}], "energy_above_that_mixture_meV_per_atom": -11}, "run_times": {"relaxation_and_ground_state": ["The learned potential PET-OMat, first guess at the structure, which DFT may not use (12 atoms): 9 s on 4 vCPUs (AMD EPYC).", "r²SCAN single point, 2 runs (12 atoms): 17 s (72 k-points, spin-polarised) and 21 s (300 k-points, light settings) on 4 vCPUs (AMD EPYC).", "r²SCAN single point, 53 runs (spin-polarised): from 8 s (12 atoms, 300 k-points, light settings) to 52 s (24 atoms, 180 k-points, light settings) on 16 vCPUs, summing to 18 min.", "r²SCAN relaxation, 5 runs (spin-polarised): from 27 s (12 atoms, 240 k-points, 7 steps) to 55 s (24 atoms, 112 k-points, 7 steps) on 16 vCPUs (AMD EPYC), summing to 3.2 min.", "r²SCAN single point with band energies (24 atoms, 270 k-points, bands at 150 k-points, spin-polarised): 81 s on 16 vCPUs (AMD EPYC).", "r²SCAN single point with density of states (24 atoms, 72 k-points, 576-point k-mesh for the density of states, spin-polarised): 34 s on 16 vCPUs (AMD EPYC).", "r²SCAN+SOC single point with density of states (24 atoms, 72 k-points, 576-point k-mesh for the density of states): 2.6 min on 16 vCPUs (AMD EPYC).", "Together these used 6.9 vCPU-hours."]}}